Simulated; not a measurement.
{"formula": "Nb12WO33", "space_group": "C2", "property": "orbital make-up of the electronic states", "method": {"name": "r²SCAN, with Löwdin's projections of the states", "program": "our DFT code", "known_error": "In our tests on 61 crystals, our DFT code and VASP agreed within 0.05 eV on a centre and 1 point on a share nine times in ten, but another choice of orbitals often changes a share by 10 to 60% of itself, and typically moves a centre by 0.1 eV, or by 0.3 for an early metal's d and 0.7 for a metal's p."}, "notes": ["Our DFT code projects the states on free atoms' orbitals, made orthogonal by Löwdin's method, and our own script averages over energy, so counts and shares are approximate.", "A shell's centre is the mean energy of the middle 80% of its filled states, over all its element's atoms, and its marks are the means around their 10% and 90% points. Its count includes its share of the bonds, so a formally empty shell has one too.", "What a shell has below the lowest energy that is counted, as in the 2s bands of N, O and F, is left out, so its count can be short.", "Energies are from the valence-band top, and states are counted down to −12 eV. A shell may have gaps between its marks, so its centre is a mean and needn't be a level. Weight in a distant band can pull a mark far out, and the centre too.", "The shares of the highest filled and the lowest empty state are means over any states that are degenerate with them. Those within 0.3 eV can differ, since a flatter band nearby can outweigh that state.", "The rest of the states lies in shells that aren't named, such as most elements' outer s, or in no orbital, as between the atoms. Most metals' empty p shells aren't projected on, so their neighbours' counts and shares take in part of that weight.", "These states are calculated without spin–orbit coupling, which would split W 5d.", "The remaining notes are on the crystal's structure and ground state.", "The gap in r²SCAN is typically 20 to 30% too narrow, by our tests."], "values": {"filled_shells": {"Nb 4d": {"electrons_per_atom": 2.5, "centre_eV": -3.65, "lower_mark_eV": -5.2, "upper_mark_eV": -1.8}, "W 5d": {"electrons_per_atom": 3.1, "centre_eV": -4.06, "lower_mark_eV": -5.1, "upper_mark_eV": -2.2}, "O 2p": {"electrons_per_atom": 4.8, "centre_eV": -2.36, "lower_mark_eV": -4.7, "upper_mark_eV": -0.6}}, "shares_within_0.3_eV_of_the_valence_band_top_percent": {"O 2p": 98, "Nb 4d": 1, "the rest": 1}, "shares_within_0.3_eV_of_the_conduction_band_bottom_percent": {"Nb 4d": 95, "O 2p": 4, "the rest": 1}, "shares_of_the_highest_filled_state_percent": {"O 2p": 99, "the rest": 1}, "shares_of_the_lowest_empty_state_percent": {"Nb 4d": 96, "O 2p": 2, "W 5d": 1, "the rest": 1}}, "structure": {"cell": {"a": 22.433, "b": 3.822, "c": 17.838, "beta": 123.4}, "sites": [["Nb", "4c", 0.035, 0.0084, 0.2867], ["Nb", "4c", 0.0828, -0.0321, 0.619], ["Nb", "4c", 0.1311, 0.5121, 0.2324], ["Nb", "4c", 0.1332, 0.9963, 0.9543], ["Nb", "4c", 0.2011, 0.006, 0.5262], ["Nb", "4c", 0.2481, 0.5003, 0.1375], ["W", "2a", 0, 0.2539, 0], ["O", "2b", 0, -0.0072, 0.5], ["O", "4c", 0.0241, 0.0033, 0.6735], ["O", "4c", 0.0338, 0.5082, 0.0985], ["O", "4c", 0.0496, 0.0038, 0.8442], ["O", "4c", 0.0496, 0.5077, 0.2707], ["O", "4c", 0.072, 1.002, 0.0137], ["O", "4c", 0.0903, 0.4939, 0.6313], ["O", "4c", 0.1056, 0.0087, 0.2316], ["O", "4c", 0.1224, 0.0071, 0.4038], ["O", "4c", 0.1478, 0.0017, 0.5749], ["O", "4c", 0.1494, 0.5007, 0.9908], ["O", "4c", 0.1748, -0.0023, 0.7504], ["O", "4c", 0.1793, 0.5054, 0.1763], ["O", "4c", 0.1969, 0.003, 0.9189], ["O", "4c", 0.2067, 0.5076, 0.3491], ["O", "4c", 0.2219, 0.5064, 0.5195], ["O", "4c", 0.2243, 1.0014, 0.1029]], "relaxed_in": "r²SCAN", "starting_structure": "a calculated one from the Materials Project"}, "ground_state": {"method": "r²SCAN", "program": "our DFT code", "energy_above_hull_meV_per_atom": 0, "magnetic_order": "none"}, "run_times": {"this_property": ["Our DFT code, r²SCAN single point with density of states (46 atoms, 7×7×7 k-mesh, 15×15×15 k-mesh for the density of states): 36 min on 16 vCPUs (AMD EPYC)."]}}